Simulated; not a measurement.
{"formula": "Au2F5", "space_group": "P-1", "property": "relaxed structure and formation energy", "method": {"name": "r²SCAN", "program": "our DFT code", "known_error": "On oxides and halides in our tests, it missed measured formation enthalpies by 0.07 eV per atom and volumes by 1% on average. Its competing phases and elements may have used any of our builds. Put on one zero, their energies agreed within 0.13 meV per atom in nine of ten, but about one magnetic run in fifty ended in another state."}, "notes": ["A learned potential took the relaxation's first steps, and DFT finished it. No distortion of lower symmetry was looked for, except any that an order of spins or orbitals brings, so the crystal may be unstable against one.", "The values with spin–orbit coupling rest on a further run, with no atom moved and the spins started along c. All the others leave it out. In our tests on six compounds, our DFT code and VASP differed by 0.01 eV per atom on average in the coupling's effect on the formation energy.", "The hull is built from a list of measured and predicted phases of these elements, in the same method. Most of those were relaxed by a learned potential and then loosely by DFT, which in a few left the potential's cell as it was.", "In our tests the cohesive energies of 22 transition metals missed by 0.4 eV per atom on average, and a compound carries its elements' errors in proportion.", "A label such as Au1 counts that element's sites, in the structure's order.", "The formation energy is relative to fcc Au and F₂ molecules.", "Our list of phases has no other structure of this formula, so none was compared.", "r²SCAN can choose the wrong magnetic order, or give one to a crystal that really has none."], "caution": "Some of these results are doubtful; see the notes after them.", "structure": {"cell": {"a": 5.16, "b": 7.673, "c": 11.523, "alpha": 91.6, "beta": 91.29, "gamma": 68.69}, "sites": [["Au", "1a", 0, 0, 0], ["Au", "1b", 0, 0, 0.5], ["Au", "1c", 0, 0.5, 0], ["Au", "1g", 0, 0.5, 0.5], ["Au", "2i", 0.4301, 0.2298, 0.2304], ["Au", "2i", 0.4468, 0.7437, 0.2521], ["F", "2i", 0.032, 0.8237, 0.8732], ["F", "2i", 0.1095, 0.7434, 0.5568], ["F", "2i", 0.0685, 0.8957, 0.341], ["F", "2i", 0.1865, 0.7847, 0.099], ["F", "2i", 0.2083, 0.412, 0.8447], ["F", "2i", 0.3233, 0.3207, 0.5947], ["F", "2i", 0.311, 0.4577, 0.3243], ["F", "2i", 0.385, 0.3808, 0.0896], ["F", "2i", 0.5264, 0.9168, 0.6337], ["F", "2i", 0.4515, 0.996, 0.8646]], "relaxed_in": "r²SCAN", "before_relaxation": {"source": "a guess, made by putting other elements into another crystal's structure, and relaxing or resizing it with learned potentials", "space_group": "P-1", "cell": {"a": 5.273, "b": 7.806, "c": 11.607, "alpha": 88.45, "beta": 89.57, "gamma": 71.1}, "sites": [["Au", "1a", 0, 0, 0], ["Au", "1b", 0, 0, 0.5], ["Au", "1c", 0, 0.5, 0], ["Au", "1g", 0, 0.5, 0.5], ["Au", "2i", 0.453, 0.234, 0.2299], ["Au", "2i", 0.4684, 0.7418, 0.2476], ["F", "2i", 0.0237, 0.8122, 0.89], ["F", "2i", 0.0291, 0.7411, 0.5553], ["F", "2i", 0.1548, 0.8892, 0.3492], ["F", "2i", 0.1833, 0.8037, 0.1122], ["F", "2i", 0.2245, 0.4063, 0.8547], ["F", "2i", 0.2737, 0.3415, 0.6159], ["F", "2i", 0.3552, 0.4483, 0.323], ["F", "2i", 0.3587, 0.398, 0.0904], ["F", "2i", 0.4452, 0.921, 0.6357], ["F", "2i", 0.4526, 0.9789, 0.8641]]}}, "values": {"formation_energy_eV_per_atom": -1.091, "energy_above_hull_meV_per_atom": 21, "cohesive_energy_eV_per_atom": 2.7, "band_gap_eV": 0.45, "gap_is_direct": false, "least_direct_gap_eV": 0.52, "density_g_per_cm3": 7.64, "volume_Å3_per_atom": 15.17, "magnetic_order": "ferrimagnetic", "kind_of_order_is_decided_in_this_method": true, "net_moment_μB_per_formula_unit": 0.0, "formation_energy_with_spin_orbit_eV_per_atom": -1.11, "band_gap_with_spin_orbit_eV": 0.39, "dimensions_of_bonding": 3, "is_polar": false, "nearest_neighbours_Å": {"Au–F": 1.91}, "neighbours": {"Au1 and Au2": "4 F at 1.93 to 1.97 Å [AuF₄ square]", "Au3": "4 F (2 at 2.07 and 2 at 2.12 Å) [AuF₄ square]", "Au4 and Au6": "6 F (4 at 2.05 to 2.22 and 2 at 2.55 to 2.69 Å) [more F from 2.93 Å]", "Au5": "5 F (4 at 1.91 to 1.98 and 1 at 2.80 Å) [AuF₄ square; 1 more F at 2.93 Å]", "F1 and F10": "2 Au (1 at 1.93 and 1 at 2.65 to 2.80 Å) (107 to 123° apart)", "F2": "2 Au at 1.97 and 2.22 Å (133° apart)", "F3, F4, F5 and F6": "2 Au at 1.96 to 2.15 Å (132 to 153° apart)", "F7": "3 Au (1 at 1.94, 1 at 2.55 and 1 at 2.69 Å)", "F8": "2 Au at 1.98 and 2.12 Å (123° apart)", "F9": "1 Au at 1.91 Å"}, "shortest_distances_of_other_pairs_Å": {"Au–Au": 3.6}, "lowest_mixture_of_other_formulas": [{"formula": "Au3F8", "space_group": "P2_1/c", "share_of_atoms": 0.982, "formation_energy_eV_per_atom": -1.132, "structure_is_from": "the Materials Project"}, {"formula": "Au", "share_of_atoms": 0.018}], "energy_above_that_mixture_meV_per_atom": 21}, "notes_on_the_results": {"notes": ["The lowest orders that were compared lie within 1 meV per magnetic atom of each other, so in this method the crystal would order only below about 10 K, if at all, unless other pairs of spins couple more strongly.", "The crystal's relaxation moved far from the starting structure.", "Through its 4 to 6 F, each Au shares corners with 4 to 8 Au (Au–F–Au 107 to 153°).", "Its opposed Au moments are equal, as in an antiferromagnet, and it counts as ferrimagnetic only because no symmetry relates their sites.", "The band gap runs from the top of the valence bands at Γ in the spin of the positive moments to the bottom of the conduction bands at the zone-boundary point k = (0, 0, 0.5) in the other. At their nearest, the two edges' k-points lie 0.27 Å⁻¹ apart. The least direct gap within one spin lies at Γ. Here k is in the reciprocal axes of the conventional cell.", "Without a U, the gap in r²SCAN of a compound with moments on an open d shell can be several times too narrow."]}, "run_times": {"relaxation_and_ground_state": ["The learned potential PET-MAD, first guess at the structure, which DFT may not use (28 atoms): 20 s on 4 vCPUs (AMD EPYC).", "Our DFT code, r²SCAN single point, 15 runs: from 7 s (28 atoms, 30 k-points, light settings) to 96 s (56 atoms, 56 k-points, spin-polarised) on 16 vCPUs (AMD EPYC), summing to 6.9 min.", "Our DFT code, r²SCAN relaxation (28 atoms, 96 k-points, spin-polarised, 13 steps): 2.5 min on 16 vCPUs (AMD EPYC).", "Our DFT code, r²SCAN single point, 13 runs (spin-polarised, light settings): from 23 s (28 atoms, 30 k-points) to 3.2 min (56 atoms, 18 k-points) on 16 vCPUs (AMD EPYC), summing to 16 min.", "Our DFT code, r²SCAN single point with band energies, 3 runs (28 atoms, spin-polarised): from 22 s (30 k-points, bands at 19 k-points) to 85 s (112 k-points, bands at 202 k-points) on 16 vCPUs (AMD EPYC), summing to 2.6 min.", "Our DFT code, r²SCAN+SOC single point with band energies (28 atoms, 30 k-points, bands at 19 k-points): 68 s on 16 vCPUs (AMD EPYC).", "Together these used 7.7 vCPU-hours."]}}